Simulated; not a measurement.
{"formula": "La2CuAlS5", "space_group": "Cmc2_1", "property": "band gap", "method": {"name": "HSE06, without phonons or spin–orbit coupling, but for the values that name the coupling", "program": "dft", "known_error": "In our tests on 80 compounds of Cu or Ag, HSE06 missed the measured gap by 0.35 eV on average, and was usually too narrow."}, "notes": ["Coordinates of k are in the reciprocal axes of the conventional cell."], "structure": {"cell": {"a": 3.991, "b": 17.136, "c": 11.165}, "sites": [["La", "4a", 0, 0.1146, 0], ["La", "4a", 0, 0.12, 0.3807], ["Cu", "4a", 0, 0.2436, 0.5925], ["Al", "4a", 0, 0.4058, 0.2127], ["S", "4a", 0, 0.0414, 0.6376], ["S", "4a", 0, 0.3057, 0.3497], ["S", "4a", 0, 0.3107, 0.0467], ["S", "4a", 0, 0.3573, 0.6876], ["S", "4a", 0, 0.4915, 0.3892]], "relaxed_in": "r²SCAN", "starting_structure": "a calculated one from the Alexandria database"}, "values": {"band_gap_eV": 1.86, "gap_type": "indirect", "valence_top_at": "Γ", "conduction_bottom_at": "zone-boundary point k = (0, 1, 0)", "least_direct_gap_eV": 2.1, "least_direct_gap_at": "Γ", "band_gap_with_spin_orbit_eV": 1.86}, "ground_state": {"method": "r²SCAN", "program": "dft", "energy_above_hull_meV_per_atom": 41, "band_gap_eV": 1.36, "magnetic_order": "none"}, "notes_on_the_results": {"notes": ["Spin–orbit coupling doesn't change the gap in r²SCAN on this structure, and so is taken not to change HSE06's."]}, "run_times": {"this_property": ["HSE06 single point with band energies (18 atoms, 60 k-points, bands at 2 k-points): 49 s on 32 vCPUs (AMD EPYC).", "r²SCAN+SOC single point with band energies (18 atoms, 24 k-points, with a search for the band edges over many further k-points): 1.7 min on 16 vCPUs (AMD EPYC).", "Together these used 53 vCPU-minutes.", "Of these, the runs added for a study of the band edges with spin–orbit coupling (methods run: r²SCAN+SOC) used 27 vCPU-minutes.", "A calculation may also rest on runs that weren't added for it."]}}